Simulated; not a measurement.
{"formula": "Ca3Nd2UN6", "space_group": "C2/m", "property": "electric field gradients and quadrupole couplings", "method": {"name": "r²SCAN", "program": "our DFT code", "known_error": "In our tests on 74 crystals, 83 quadrupole couplings of various elements lay typically 10% from the measured ones, and within 25% four times in five, though small ones can be far off."}, "notes": ["The gradients are for atoms at rest. Vzz is the tensor's principal value of largest size. A coupling is the size of eQVzz/h, for the isotope's tabulated quadrupole moment Q (Stone, IAEA, INDC(NDS)-0833, 2021). A site's number counts its element's sites in the structure's order. The gradients are calculated with harder PAW data than usual, which can change the gradients at elements other than U by about a tenth.", "Spin–orbit coupling is left out, which can move the gradients at and beside U. In our tests it moved some heavy elements' by next to nothing, and Bi's in Bi₂Se₃ by over half.", "Any hyperfine field from the 4f moments of Nd is left out.", "The remaining notes are on the crystal's structure and ground state.", "Nd is calculated as trivalent, with its 4f electrons held in the core, so their moment and levels are left out. Its PAW file is pslibrary's, regenerated with an added f projector that was set by agreement with VASP.", "In our tests against measurement, r²SCAN bound U₂N₃ too strongly, by 0.12 to 0.15 eV per atom, though it had UN's formation energy right.", "The gap in r²SCAN is typically 20 to 30% too narrow, by our tests.", "With spin–orbit coupling a gap in r²SCAN is usually too narrow, so it needn't be nearer the real one than the gap without.", "The ground state's values with spin–orbit coupling are our DFT code's without it, plus the changes that VASP finds in r²SCAN, since our DFT code can't add it with our PAW files that hold 4f electrons in the core."], "caution": "Some of these results are doubtful; see the notes after them.", "structure": {"cell": {"a": 6.171, "b": 10.699, "c": 6.085, "beta": 109.85}, "sites": [["Ca", "2a", 0, 0, 0], ["Ca", "4g", 0, 0.3379, 0], ["Nd", "4h", 0, 0.1672, 0.5], ["U", "2d", 0, 0.5, 0.5], ["N", "4i", 0.2754, 0, 0.7177], ["N", "8j", 0.2243, 0.3505, 0.7251]], "relaxed_in": "r²SCAN", "starting_structure": "a calculated one from the Alexandria database"}, "values": {"sites": {"Ca1": {"Vzz_1e21_V_per_m2": 4.51, "asymmetry": 0.77, "isotope": "43Ca", "quadrupole_coupling_size_MHz": 4.45, "highest_NQR_line_MHz": 0.894}, "Ca2": {"Vzz_1e21_V_per_m2": -2.7, "asymmetry": 0.17, "isotope": "43Ca", "quadrupole_coupling_size_MHz": 2.66, "highest_NQR_line_MHz": 0.569}, "Nd": {"Vzz_1e21_V_per_m2": null}, "U": {"Vzz_1e21_V_per_m2": 3.9, "asymmetry": 0.86, "Vzz_axis": "at 55° to its shortest bond (to N)"}, "N1": {"Vzz_1e21_V_per_m2": -0.68, "asymmetry": 0.58, "isotope": "14N", "quadrupole_coupling_size_MHz": 0.338, "highest_NQR_line_MHz": 0.302}, "N2": {"Vzz_1e21_V_per_m2": 0.75, "asymmetry": 0.99, "isotope": "14N", "quadrupole_coupling_size_MHz": 0.372, "highest_NQR_line_MHz": 0.371}}}, "ground_state": {"method": "r²SCAN", "program": "our DFT code", "energy_above_hull_meV_per_atom": 8, "magnetic_order_without_4f_moments": "none"}, "notes_on_the_results": {"notes": ["In 10²¹ V/m², Vzz comes out as +11.5 (asymmetry 0.12) at Nd. That isn't given as a value, since the 4f electrons are frozen as a round shell, which leaves out their own gradient.", "Where the asymmetry is near 1, Vzz's sign and axis say little.", "The remaining notes are on the crystal's structure and ground state.", "The ground state's band edges weren't searched for again with spin–orbit coupling, so its gap with that may be too wide."]}, "run_times": {"this_property": ["Our DFT code, r²SCAN single point with electric field gradients (12 atoms, 6×6×6 k-mesh, 800 eV cutoff): 64 s on 4 vCPUs (Intel Xeon)."]}}